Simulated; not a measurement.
{"step": "SiHBr3* → SiBr3* + H*", "face": "Mo(110)", "about": "Part of a network of reactions for the thermal atomic layer deposition of Mo on itself. The slab was cut from the crystal at rev-vdW-DF2's lattice (a = 3.149 Å), and is 6.7 Å thick, with its lowest 50% of atoms held. In rev-vdW-DF2's tests of this slab with Cl, CO and an adatom, a finer k-mesh than the energies' moved an energy of adsorption by up to 0.03 eV (1.5%), a wider cell (where the site was the same) by 0.02 eV (0.8%), and more held layers by 0.02 eV (0.9%), where the percentages are of those energies' mean size. ", "method": "Plane-wave PAW DFT in our DFT code. rev-vdW-DF2 made the structures and vibrations, from starts that learned potentials proposed, and r²SCAN+rVV10, optB88-vdW and RPBE are single points on those structures. optB88-vdW is close kin to rev-vdW-DF2, so their agreement shows little, and RPBE has no dispersion, so it binds large fragments too weakly. A star marks what is adsorbed. Each fragment is alone in its cell on a clean face, where a film that grows is crowded and rough. Energies are electronic, with no zero-point energy unless they say so. The slab is Mo64, with its lowest 32 atoms held, in a cell of 1.12 nm² by 25 Å, with a dipole correction. Its k-mesh is 2×2 shifted for structures and 3×3 for energies, which are extrapolated from a Gaussian smearing of 0.2 eV. Each energy had a search for lower electronic states. rev-vdW-DF2's also tested for a magnet, and the other methods have spin only where it found one. Wavenumbers are with the slab held still, so by the reduced mass the stretch of a bond to one of its atoms is too low, by up to about half where that atom is much the lighter. Reactants and products are each at their lowest found, and apart, from runs that aren't among those timed here. For a metal complex that any cycle doses, a whole silane, H2, O2, O3 and N2O, that is only among the forms in which it lands from the gas. Free molecules and solids were relaxed in rev-vdW-DF2 too, in cells and meshes of their own, and each method has one cutoff for them and the slab. Atoms count as bonded within 1.22 times the sum of their covalent radii plus 0.1 Å, and hollows of different stacking aren't told apart.", "search": "The learned potential PET-MAD began 36 scans and 80 guesses with the bonds half made, and refined the lowest, which it also tried at 24 other places. Another learned potential climbed from 32 copies of the lowest tops. DFT tried 2 of the lowest paths, and a lower one may exist. Moves between sites and conformers are taken to be faster than the step. One calculator jumped between all these structures, which is the likely cause of any warning on its trajectory's energy.", "known_errors": ["Against 15 barriers of small molecules on Ru, Rh, Ir and NiAl, derived from measurements (three are those of functionals that match molecular beams, one of them RPBE), the mean absolute error was 0.41 eV (46% of the mean size) in rev-vdW-DF2, 0.50 (55%) in r²SCAN+rVV10, 0.35 (39%) in optB88-vdW and 0.16 (18%) in RPBE. On average rev-vdW-DF2 put the 7 from the gas 0.56 eV (77%) too low, the 5 splittings on the surface 0.29 eV (31%) too low and the 3 recombinations 0.28 eV (22%) too high. In rev-vdW-DF2, 29 differences between them of over 0.2 eV (0.87 on average) were 58% off, and 86% had the right sign. So rev-vdW-DF2 missed our pass mark (0.2 eV and 25%, with differences under 50% off and 85% right in sign). RPBE met it. Trends between faces are barely tested. No measured case had a halogen, a precursor or a large ligand, or was on Mo or a silicide.", "A random 162 steps were searched again on PET-MAD alone, about three times as hard and from another seed. In rev-vdW-DF2 its top was over 0.1 eV lower (about 14% of a typical barrier) in 24, and that much higher in 11. Only 10 of the lower ones were converged saddles that lead to the products, and those were at most 0.5 eV lower.", "As a test of the program alone, VASP made r²SCAN+rVV10 single points on the same structures for 1099 steps of smaller fragments without spin. Its barriers differed from our DFT code's by a mean 0.004 eV (0.6% of their mean size), and by at most 0.03."], "outcome": "The top is a saddle that was converged on DFT's forces, with a negative curvature along its mode. DFT relaxations from its two sides gave the structures before and after it. Those could stop at 0.05 eV/Å, so either may be a shelf and no true minimum. The saddle's mode hardly changes the reacting Si–H distance, so it's mainly another motion, such as a turn, a slide or an approach to the slab.", "top_above_the_reactants_eV": {"rev-vdW-DF2": 0.21, "r²SCAN+rVV10": 0.22, "optB88-vdW": 0.18, "RPBE": -0.17, "range": "0.39 eV, 200% of their mean size (0.04 eV without RPBE)"}, "top_above_the_free_molecule_eV": {"rev-vdW-DF2": -0.8, "r²SCAN+rVV10": -0.86, "optB88-vdW": -0.86, "RPBE": 0.15, "range": "1.01 eV, 151% of their mean size (0.06 eV without RPBE)", "signs": "differ, but only by RPBE's"}, "reaction_energy_eV": {"rev-vdW-DF2": -1.36, "r²SCAN+rVV10": -1.34, "optB88-vdW": -1.33, "RPBE": -1.12, "range": "0.24 eV, 19% of their mean size (0.03 eV without RPBE)", "signs": "agree"}, "rates": {"about": "By transition-state theory, at kT/h over the highest in free energy of the top and the two sides, with no tunnelling, diffusion or count of equivalent paths. Where two fragments meet, a constant is per site, and is to be multiplied by both coverages. The adsorbate's atoms vibrate harmonically on a rigid slab, with imaginary modes and those under 50 cm⁻¹ raised to that, which understates the entropy of what is loosely bound.", "°C": [200, 300, 400], "forward": {"rev-vdW-DF2_zero_point_change_to_the_top_eV": 0.02, "rev-vdW-DF2_prefactor_over_the_top_at_300_°C_per_s": "1.4e+12", "log10_rate_constant_per_s": {"rev-vdW-DF2": [9.6, 10.0, 10.3], "r²SCAN+rVV10": [9.6, 10.0, 10.3], "optB88-vdW": [9.9, 10.3, 10.6], "RPBE": [13.0, 13.1, 13.1], "range": [3.4, 3.1, 2.8], "range_without_RPBE": [0.3, 0.3, 0.3]}}, "backward": {"rev-vdW-DF2_zero_point_change_to_the_top_eV": 0.07, "rev-vdW-DF2_prefactor_over_the_top_at_300_°C_per_s": "1.3e+12", "log10_rate_constant_per_s": {"rev-vdW-DF2": [-5.4, -2.3, -0.2], "r²SCAN+rVV10": [-5.1, -2.1, 0.0], "optB88-vdW": [-4.7, -1.8, 0.3], "RPBE": [0.6, 2.9, 4.5], "range": [6.0, 5.2, 4.7], "range_without_RPBE": [0.7, 0.5, 0.5]}}, "from_the_gas": {"about": "Of an ideal gas that is trapped at every collision, and then either leaves or takes this step, on 15 sites a nm².", "collisions_per_site_and_s_at_10_Pa": [4900.0, 4500.0, 4100.0], "log10_chance_per_collision": {"rev-vdW-DF2": [0.0, 0.0, 0.0], "r²SCAN+rVV10": [0.0, 0.0, 0.0], "optB88-vdW": [0.0, 0.0, 0.0], "RPBE": [-7.4, -6.5, -5.9], "range": [7.4, 6.5, 5.9], "range_without_RPBE": [0.0, 0.0, 0.0]}}}, "in_rev-vdW-DF2": {"apart": {"SiHBr3*": "Br to 1 Mo (×3)", "SiBr3*": "Br to 3 Mo; Br to 2 Mo; Br to 1 Mo", "H*": "H to 3 Mo"}, "along_the_path": {"before": {"eV_against_the_top_on_the_structures_mesh": -0.22, "parting_Si2–H3_Å": 1.5, "bonded": "Br to 1 Mo (×3)"}, "top": {"eV_against_the_top_on_the_structures_mesh": 0.0, "parting_Si2–H3_Å": 1.49, "bonded": "Br to 1 Mo (×2)"}, "after": {"eV_against_the_top_on_the_structures_mesh": -4.87, "parting_Si2–H3_Å": 3.66, "bonded": "Br to 3 Mo (×2); Si to 4 Mo; H to 3 Mo"}}, "at_the_top": {"bonds_to_the_slab_Å": {"Br1–Mo(s)": [2.74], "Br4–Mo(s)": [2.74]}, "own_bonds_Å": {"Br1–Si2": 2.3, "Si2–H3": 1.49, "Si2–Br4": 2.3, "Si2–Br5": 2.21}, "bader_charge_e": -0.16, "bader_charges_e": {"Br1": -0.62, "Si2": 2.3, "H3": -0.6, "Br4": -0.62, "Br5": -0.63}, "work_function_eV": {"clean": 4.84, "with_it": 4.11}, "d_band_centre_of_the_bonded_atoms_when_clean_eV": -0.21, "largest_move_of_a_slab_atom_Å": 0.06, "wavenumbers_cm-1": "19i 12 14 27 61 65 105 106 127 265 357 430 630 695 2160", "structure_Å": "Br1 0.00 0.00 2.78; Si2 1.07 1.57 4.08; H3 0.03 2.31 4.85; Br4 2.21 3.09 2.78; Br5 2.46 0.58 5.49; Mo(s) 0.21 0.25 0.06; Mo(s) 2.03 2.82 0.06"}}, "notes": ["SiHBr3* is taken as it lands from the gas, with no full bond from its Si to the slab. A form with one may be much lower, and may be the one in which it lands on another face.", "Past the top further bonds part, to give SiBr* + 2 Br* + H*, so the path doesn't end at the equation's products, and any backward rate follows only from detailed balance.", "In RPBE the reactant lies above the free molecule at this structure, so that method's rates here mean little.", "In RPBE the top lies below the reactants or the products, so the barrier is only the rise to the higher of those."], "doubts": ["Some of these results are doubtful; see the notes after them."], "notes_on_the_results": {"doubts": ["On PET-MAD the molecule broke as it landed in 73 of 112 tries, so it probably also has a faster way to split than this one."]}, "run_times": ["a search for a fragment's poses with the learned potential PET-MAD (69 atoms): 438 s on 16 vCPUs (AMD EPYC).", "a search for a step's saddles with the learned potential PET-MAD (69 atoms): 4,283 s on 16 vCPUs (Intel Xeon).", "rev-vdW-DF2 search for a saddle and its ends in our DFT code, with the learned potential PET-MAD choosing the steps (69 atoms): 1,087 s on 16 vCPUs (AMD EPYC).", "rev-vdW-DF2 relaxation of a slab in our DFT code (64 atoms): 29 s on 16 vCPUs (AMD EPYC).", "rev-vdW-DF2 single point on a slab in our DFT code, with a search for lower electronic states, 3 runs (64 to 69 atoms): 20 to 328 s each on 16 vCPUs (AMD EPYC).", "r²SCAN+rVV10 single point on a slab in our DFT code, with a search for lower electronic states, 2 runs (64 to 69 atoms): 166 to 177 s each on 16 vCPUs (AMD EPYC).", "optB88-vdW single point on a slab in our DFT code, with a search for lower electronic states, 2 runs (64 to 69 atoms): 41 to 50 s each on 16 vCPUs (AMD EPYC).", "RPBE single point on a slab in our DFT code, with a search for lower electronic states, 2 runs (64 to 69 atoms): 45 to 132 s each on 16 vCPUs (AMD EPYC, Intel Xeon).", "searches for saddles and their ends with a learned potential, and not DFT (69 atoms): 17 s on one shared H100.", "rev-vdW-DF2 force constants of an adsorbate by finite differences in our DFT code (69 atoms): 550 s on 16 vCPUs (Intel Xeon)."]}